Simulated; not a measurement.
{"formula": "Ca2ZnAl6", "space_group": "C2/m", "property": "orbital make-up of the electronic states", "method": {"name": "r²SCAN, with Löwdin's projections of the states", "program": "our DFT code", "known_error": "In our tests on 61 crystals, our DFT code and VASP agreed within 0.05 eV on a centre and 1 point on a share nine times in ten, but another choice of orbitals often changes a share by 10 to 60% of itself, and typically moves a centre by 0.1 eV, or by 0.3 for an early metal's d and 0.7 for a metal's p."}, "notes": ["Our DFT code projects the states on free atoms' orbitals, made orthogonal by Löwdin's method, and our own script averages over energy, so counts and shares are approximate.", "A shell's centre is the mean energy of the middle 80% of its filled states, over all its element's atoms, and its marks are the means around their 10% and 90% points. Its count includes its share of the bonds, so a formally empty shell has one too.", "In our tests against measurement (in arXiv:1505.05245 and arXiv:2007.11150), r²SCAN put the d states of Zn and Cd 1.6 to 3.2 eV too high.", "Energies are from the Fermi level, and states are counted down to −17 eV. A shell may have gaps between its marks, so its centre is a mean and needn't be a level. Weight in a distant band can pull a mark far out, and the centre too.", "Densities of states are of both spins, and are converged to about 5%, except beside narrow peaks and in dips. Those at the Fermi level are averaged over about 0.1 eV, so beside a steep edge they take in its tail.", "The rest of the states lies in shells that aren't named, such as most elements' outer s, or in no orbital, as between the atoms. Most metals' empty p shells aren't projected on, so their neighbours' counts and shares take in part of that weight.", "The empty d shell of Ca is projected on for the shares, and not for the counts.", "The d shell of Ca is wide enough to take in part of the neighbours' states, so its weight at the Fermi level can be too high."], "structure": {"cell": {"a": 9.987, "b": 5.855, "c": 6.316, "beta": 103.44}, "sites": [["Ca", "4i", 0.3511, 0, 0.131], ["Zn", "2a", 0, 0, 0], ["Al", "4i", 0.1189, 0, 0.6773], ["Al", "8j", 0.1338, 0.2667, 0.3403]], "relaxed_in": "r²SCAN", "starting_structure": "a calculated one from the Alexandria database"}, "values": {"filled_shells": {"Zn 3d": {"electrons_per_atom": 9.9, "centre_eV": -7.76, "lower_mark_eV": -8.0, "upper_mark_eV": -7.6}, "Al 3p": {"electrons_per_atom": 2.5, "centre_eV": -3.28, "lower_mark_eV": -7.4, "upper_mark_eV": -0.7}}, "states_at_the_fermi_level_per_eV_per_atom": 0.33, "mean_states_per_eV_per_atom_in_ranges_from_the_fermi_level": {"−1.5 to 0 eV": 0.37, "−0.3 to 0 eV": 0.35, "0 to 0.3 eV": 0.35, "0 to 1.5 eV": 0.41}, "shares_at_the_fermi_level_percent": {"Al 3p": 52, "Ca 3d": 25, "Zn 3d": 1, "the rest": 23}, "states_at_the_fermi_level_per_eV_per_atom_of_its_element": {"Ca 3d": 0.37, "Zn 3d": 0.015, "Al 3p": 0.26}}, "ground_state": {"method": "r²SCAN", "program": "our DFT code", "energy_above_hull_meV_per_atom": 84, "magnetic_order": "none"}, "notes_on_the_results": {"notes": ["Within 1.5 eV of the Fermi level the density of states, per eV and atom and averaged over about 0.1 eV, is highest (0.54) at the upper end of that range. Within 1.5 eV of the Fermi level it is lowest (0.31) at +0.85 eV."]}, "run_times": {"this_property": ["Our DFT code, r²SCAN single point with density of states, 2 runs (9 atoms, 294 k-points, 1,859-point k-mesh for the density of states): 18 to 23 s each on 16 vCPUs (AMD EPYC).", "Of these, the runs added for the analysis of the shells (methods run: r²SCAN) used 4.8 vCPU-minutes.", "Of these, the runs added for the analysis of the Fermi level (methods run: r²SCAN) used 6.1 vCPU-minutes.", "A calculation may also rest on runs that weren't added for it."]}}